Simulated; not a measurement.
{"molecule": "Ti(SiH3)(OMe)3", "what": "The cross section and rate for the ionisation of trimethoxo(silyl)titanium by electrons, with its polarisability, in the gas", "formula": "C3H12O3SiTi", "ligands": {"SiH3": "silyl", "OMe": "methoxo"}, "about": "Each species is calculated as one molecule in vacuum, in its lowest form found. Molecules are chosen to fill series, and some have never been made.", "series": ["The ions of M(SiH3)(OMe)3, in the gas", "The ions of Ti(OMe)3X, in the gas", "The ions of Ti(SiH3)X3, in the gas", "The ions of Ti(SiH3)₄₋ₙ(OMe)ₙ, in the gas"], "method": {"structure": "The lowest form found of the neutral, a singlet, from starts that the learned potential OrbMol-v2 proposed. It was relaxed in ωB97X-D3(BJ), in PySCF.", "cross_section": "The binary-encounter-Bethe (BEB) model of Kim and Rudd (Phys. Rev. A 50, 3954), a formula with no fitted constant, on the binding and kinetic energies of Hartree–Fock orbitals from PySCF 2.15.1. Those are in def2-TZVP. The level with the largest share (97%) of the orbital that ωB97X-D3(BJ)'s ion lacks is moved to ωB97M-V's vertical ionisation energy, as is any that lies above that, and the others keep Hartree–Fock's energies, which are often too deep. The rates depend strongly on those levels, so they're rougher than the peak. It's the total over all the ions that a collision gives, but leaves out excitation followed by autoionisation. Orbitals of like energies are listed together. Atoms beyond Ne have that basis uncontracted, and SBKJC core potentials, after Huo and Kim (Chem. Phys. Lett. 319, 576). Ionisation from those cores is left out.", "on_G₀W₀'s_levels": "The same sum, on ωB97X-D3(BJ)'s orbitals in that basis, with their binding energies from PySCF's G₀W₀ (density-fitted, by analytic continuation), and with no level moved. Each estimates a band of the photoelectron spectrum, without spin–orbit coupling, though beyond about 20 eV a real band often breaks up into satellites. Levels that DFT puts deeper than 40 eV only keep DFT's energies, and are marked so. A level's make-up is Löwdin's, in the free atoms' orbitals.", "dipole_and_polarisability": "ωB97M-V without its VV10 term, in PySCF, with all electrons in x2c-TZVPPall and diffuse functions. The polarisability is the electronic part alone, from the dipole in small static fields."}, "checks_against_measurements": ["On 1 measured peak cross section of a transition metal's compound, BEB on Hartree–Fock's levels is off by 0.30 Å² (2.0%), but that is too few to judge. BEB on G₀W₀'s levels is off by 9.7%.", "The rates, and the cross sections away from the peak, aren't checked.", "On 23 measured first photoelectron bands of transition metals' compounds (mostly closed shells), G₀W₀ is off by a mean of 0.25 eV (2.6%) and at most 0.7 eV, which passes the limit of 5% that was set beforehand. Their deeper levels aren't checked.", "On 16 measured polarisabilities (of hydrides, halides, three metallocenes and OsO4), ωB97M-V is off by a mean of 0.31 Å³ (3.6%), which passes the limit of 6% that was set beforehand, as do its trends. It had no case like this one, so this counts as unchecked."], "vertical_ionisation_energy_eV": {"ωB97M-V": 8.58, "PBE0-D3(BJ)": 8.33, "r²SCAN-D4": 8.16, "B2GP-PLYP-D3(BJ)": 8.31}, "Hartree–Fock_orbitals_[binding_eV,kinetic_eV,electrons]": [[9.5, 29.1, 2, "moved to the ionisation energy"], [12.1, 54.0, 2], [12.2, 34.8, 4], [12.4, 49.7, 2], [12.6, 31.5, 4], [12.9, 49.1, 4], [16.8, 40.9, 6], [16.9, 34.5, 2], [17.0, 39.3, 4], [17.4, 46.7, 6], [18.7, 9.5, 2], [24.9, 44.4, 6], [35.9, 72.5, 6], [52.4, 65.8, 6], [82.7, 37.6, 2], [307.0, 436.0, 6], [559.2, 794.4, 6]], "BEB_cross_section_Å²": {"10 eV": 0.29, "12 eV": 0.693, "15 eV": 2.59, "20 eV": 6.53, "30 eV": 13.0, "50 eV": 18.6, "70 eV": 20.0, "100 eV": 19.8, "200 eV": 16.1, "500 eV": 9.67, "1000 eV": 5.91}, "its_peak": {"eV": 80, "Å²": 20.1}, "BEB_rate_coefficient_for_Maxwellian_electrons_m³_per_s": {"kT = 2 eV": {"value": 4.9e-16, "with_the_methods'_highest_and_lowest_ionisation_energies": [4.9e-16, 6e-16]}, "kT = 3 eV": {"value": 3.7e-15, "with_the_methods'_highest_and_lowest_ionisation_energies": [3.7e-15, 4.2e-15]}, "kT = 5 eV": {"value": 2.4e-14, "with_the_methods'_highest_and_lowest_ionisation_energies": [2.4e-14, 2.6e-14]}, "kT = 10 eV": {"value": 1.3e-13, "with_the_methods'_highest_and_lowest_ionisation_energies": [1.3e-13, 1.3e-13]}}, "on_G₀W₀'s_levels": {"G₀W₀_levels_[binding_eV,kinetic_eV,electrons,make-up]": [[8.6, 31.6, 2, "50% Si 3p, 25% Ti 3d"], [10.6, 58.7, 2, "74% O 2p"], [10.9, 50.6, 6, "59% O 2p, 22% H 1s"], [11.5, 42.6, 4, "40% O 2p, 29% H 1s"], [11.7, 32.1, 4, "38% H 1s, 24% O 2p"], [15.4, 41.7, 4, "40% C 2p, 35% O 2p"], [15.5, 37.5, 6, "43% C 2p, 29% O 2p"], [15.6, 33.3, 2, "48% C 2p, 24% O 2p"], [15.7, 48.7, 6, "43% O 2p, 30% C 2p"], [16.8, 9.4, 2, "51% Si 3s, 42% H 1s"], [22.1, 46.7, 6, "36% C 2s, 31% H 1s"], [30.3, 72.5, 6, "65% O 2s"], [44.8, 64.7, 6, "96% Ti 3p", "DFT's"], [69.9, 36.9, 2, "96% Ti 3s", "DFT's"], [281.0, 435.6, 6, "99% C 1s", "DFT's"], [523.0, 793.8, 6, "100% O 1s", "DFT's"]], "BEB_cross_section_Å²": {"10 eV": 0.272, "12 eV": 1.16, "15 eV": 3.66, "20 eV": 8.73, "30 eV": 16.0, "50 eV": 21.9, "70 eV": 23.3, "100 eV": 22.8, "200 eV": 18.4, "500 eV": 10.9, "1000 eV": 6.66}, "its_peak": {"eV": 76, "Å²": 23.3}, "BEB_rate_coefficient_for_Maxwellian_electrons_m³_per_s": {"kT = 2 eV": 6.7e-16, "kT = 3 eV": 5.1e-15, "kT = 5 eV": 3.2e-14, "kT = 10 eV": 1.6e-13}, "agreement": "Its first level, at 8.60 eV, is within 1% of ωB97M-V's vertical ionisation energy. Its peak is 16% above that on Hartree–Fock's levels, and its rate at kT = 3 eV is 37% above theirs."}, "in_ωB97M-V": {"dipole_moment_D": 3.16, "mean_polarisability_Å³": 19.2}, "atoms_in_ωB97X-D3(BJ)_Å": "Ti 0.000 0.000 0.000; Si -1.710 -0.371 1.855; H -1.181 0.013 3.200; H -2.959 0.426 1.650; H -2.134 -1.801 1.962; C -1.091 -1.729 -2.298; O -0.837 -0.663 -1.419; H -0.981 -1.390 -3.341; H -0.392 -2.564 -2.119; H -2.122 -2.094 -2.153; C 2.600 -1.042 1.278; O 1.382 -0.949 0.584; H 2.986 -0.040 1.536; H 3.348 -1.562 0.657; H 2.456 -1.615 2.209; C -0.099 3.057 -0.420; O 0.204 1.763 0.032; H -0.747 3.023 -1.312; H -0.619 3.617 0.375; H 0.831 3.593 -0.676", "run_times": ["ωB97X-D3(BJ) relaxations of a neutral species, with its vibrations, and its single points in four functionals and with spin–orbit coupling, and its ions at that structure, its Hartree–Fock orbitals and its dipole in small fields, in PySCF (20 atoms): 1,994 s on 8 vCPUs (AMD EPYC).", "ωB97X-D3(BJ) single points of a neutral and its cation, with the neutral's Hartree–Fock orbitals and G0W0 levels, in PySCF (20 atoms): 389 s on 8 vCPUs (AMD EPYC)."]}